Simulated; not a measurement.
{"formula": "K2S2O6", "space_group": "P321", "property": "second-order optical susceptibility", "method": {"name": "r²SCAN perturbation theory to third order, for the electrons at low frequency with the ions held", "program": "The DFT code, with our own scripts for the figures over directions", "known_error": "In our tests on 17 crystals with gaps over 1.5 eV in r²SCAN, a main entry was typically 15% from the one measured with infrared light and at worst 3 times it, in NaNO₂, and small entries were far rougher."}, "notes": ["The response has local fields but no excitons, and keeps r²SCAN's own gap, which is about 6.1 eV on its k-mesh, though a mesh can miss the band edges.", "d is half of χ⁽²⁾, in Voigt's notation with x along a and z along c. Symmetry, and Kleinman's at low frequency, gives the entries that aren't listed, and all change sign in the inverted crystal.", "A powder's d is Kurtz and Perry's root mean square over orientations, which ignores phase matching. The largest d is a size, without its sign.", "Miller's ratio is the powder's d over the cube of the mean linear susceptibility.", "The remaining notes are on the crystal's structure and ground state.", "The gap in r²SCAN is typically 20 to 30% too narrow, by our tests."], "caution": "Some of these results are doubtful; see the notes after them.", "values": {"powder_d_pm_per_V": 0.05, "largest_d_with_pump_and_harmonic_polarised_alike_pm_per_V": 0.07, "light_polarised_for_that_d": "along a", "d_pm_per_V": {"d11": -0.07}, "refractive_indices_for_light_polarised": {"across c": 1.458, "along c": 1.519}, "miller_ratio_pm_per_V": 0.028}, "measured": ["Measured: refractive index 1.455 (single crystal, at 589 nm, in the basal plane).", "Measured: refractive index 1.515 (at 589 nm, along c, trigonal).", "Measured: refractive index 1.48 (single crystal, at 313 nm, in the basal plane, 298 K).", "Measured: refractive index 1.516 (single crystal, at 578 nm, along c, 298 K)."], "structure": {"cell": {"a": 9.767, "c": 6.305}, "sites": [["K", "3e", 0.2902, 0, 0], ["K", "3f", 0.616, 0, 0.5], ["S", "2c", 0, 0, 0.3261], ["S", "2d", "1/3", "2/3", 0.2378], ["S", "2d", "1/3", "2/3", 0.8942], ["O", "6g", 0.0257, 0.8702, 0.7345], ["O", "6g", 0.1672, 0.6005, 0.8382], ["O", "6g", 0.2073, 0.5088, 0.2984]], "relaxed_in": "r²SCAN", "starting_structure": "a measured one from the Crystallography Open Database"}, "ground_state": {"method": "r²SCAN", "program": "dft", "energy_above_hull_meV_per_atom": 27, "magnetic_order": "none"}, "notes_on_the_results": {"notes": ["A polar vibration, at 27i cm⁻¹, is too near zero to tell whether the crystal would distort."]}, "run_times": {"this_property": ["r²SCAN DFPT Raman tensors and χ⁽²⁾ with their ground state (30 atoms, 12 k-points, further k-points of its own for the field's response): 1.7 min on 16 vCPUs (Intel Xeon)."]}}